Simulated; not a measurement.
{"formula": "BaSrZnWO6", "space_group": "F-43m", "property": "Bader charges", "method": {"name": "r²SCAN, with Bader's analysis of the density", "program": "our DFT code", "known_error": "In our tests on over 100 crystals, our DFT code's and VASP's mean charges of an element differed by 0.01 e in the median, and by about 0.3 e at most, in perchlorates, where our DFT code's match a calculation with all the electrons."}, "notes": ["A Bader charge is not an oxidation state: in a salt it's usually smaller, and in an alloy it also counts how the atoms share the space.", "Our own script averages the atoms' charges, and gives any maximum of the density on a bond between two like atoms of a non-metal or metalloid to those atoms.", "The values leave out spin–orbit coupling.", "The remaining notes are on the crystal's structure and ground state.", "In a wide-gap oxide of Ti, V, Nb, Ta, Mo or W, the gap in r²SCAN is typically 0 to 15% below the measured edge of absorption, by our tests."], "structure": {"cell": {"a": 8.039}, "sites": [["Ba", "4a", 0, 0, 0], ["Sr", "4b", 0.5, 0.5, 0.5], ["Zn", "4c", 0.25, 0.25, 0.25], ["W", "4d", 0.75, 0.75, 0.75], ["O", "24g", 0.5111, 0.25, 0.25]], "relaxed_in": "r²SCAN", "starting_structure": "a calculated one from the Materials Project"}, "values": {"mean_charges_e": {"Ba": 1.6, "Sr": 1.66, "Zn": 1.41, "W": 3.1, "O": -1.29}, "mean_basin_volumes_Å3": {"Ba": 20.6, "Sr": 16.6, "Zn": 8.4, "W": 8.4, "O": 12.6}}, "ground_state": {"method": "r²SCAN", "program": "our DFT code", "energy_above_hull_meV_per_atom": 13, "magnetic_order": "none"}, "run_times": {"this_property": ["Our DFT code, r²SCAN single point with Bader charges (10 atoms, 7×7×7 k-mesh): 13 s on 4 vCPUs (AMD EPYC)."]}}